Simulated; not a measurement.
{"property": "core-level binding energies and their shifts (XPS)", "surface": "bare C54-TiSi₂(001)", "species": "NF3 (nitrogen trifluoride), after a reaction on the surface. It is split into N (bonded to the surface's Si and Ti), F (bonded to the surface's Si) and 2 × F (bonded to the surface's Ti). Within the adsorbate 3 F–N bonds opened. Within the slab 1 Si–Ti and 2 Si–Si bonds opened and 1 Si–Si bond formed.", "structure_from": "r²SCAN+rVV10 in our DFT code relaxed it, after a search with a learned potential. That search was for the whole adsorbate and met this product on the way, so other products may lie lower, and the barrier to it wasn't calculated. In that functional it lies at -13.49 eV from the clean slab and the free adsorbate.", "series": ["Core levels of the products of the adsorption of fluorinating gases on bare C54-TiSi₂(001), changing the gas", "Core levels of the products of the adsorption of the compounds MF3 on bare C54-TiSi₂(001), changing the central atom M", "Core levels of the products of the adsorption of NF3 on bare silicides and aluminides, changing the compound"], "slab": "The slab was cut from the bulk crystal, with 4 atomic layers. The lowest 2 are held at the bulk's places. Here its cell has 32 Ti, 64 Si, N and 3 F in all, on 1.57 nm², which makes 0.64 of the added species per nm². This four-layer slab takes a slight (2×1) distortion, which is calculated and not a measured one. The clean face is metastable, as a rearranged form of a slab of 96 atoms lies about 1.1 eV lower in r²SCAN+rVV10.", "definition": "A binding energy is the energy that takes one electron out of that atom's core shell, with the other electrons relaxed and the nuclei held, as in the main line of an X-ray photoelectron spectrum (XPS). It counts from the Fermi level. For a shift from a gas, the clean face's work function is added. A shift is this line less the other, so that a positive one is a higher binding energy. Its initial-state part is the change in the depth of the shell's Kohn–Sham level without a hole, and its final-state part is the rest, which is negative where the hole is better screened. Satellites, multiplets and vibrations are left out.", "method": "Plane-wave PAW DFT in VASP 6.6.1, in r²SCAN, RPBE and PBEsol, all on that one structure, with a cutoff of 450 eV, real-space projectors, Gaussian smearing of 0.15 eV, a Γ-centred 3×3 mesh, and the Coulomb kernel cut off across the vacuum. The PAW files are Ti_sv, Si_GW, N_GW and F. Each energy is the difference of two self-consistent total energies, with and without the hole (ΔSCF). The hole is spherical and has no spin, and the rest of the core is frozen. The runs have no spin. The electron goes to the Fermi level. Our own classical correction, for a charge and its mirror image with the calculated dipole, takes out the repulsion of the hole's periodic images. Charges are Bader's, from critic2, and count the hole's own. They're only a rough guide to a shift, since a hole makes its atom's basin swell, and the border between two atoms of one element moves easily. So a species' gain of Bader electrons overstates what the hole draws from the slab, most of all where its atom is bonded to the surface. A bond here is a distance within about 0.4 Å of the sum of two covalent radii.", "scale": "The calculation gives only differences, so each functional is made to match one measured line of each element, which no shift depends on: F 1s at 694.31 eV in HF gas (as given by Beach, 1985); N 1s at 405.52 eV in NH3 gas (as given by Jana and Herbert, 2023); Ti 2p3/2 at 453.8 eV from the Fermi level in titanium (as given by the X-Ray Data Booklet); Si 2p3/2 at 107.1 eV in SiH4 gas (our estimate from the 107.3 eV that Ozaki et al., 2016 give for Si 2p, which we take for the doublet's centre).", "known_errors": "Our lab check was on faces of metals, clean and with atoms or small molecules. r²SCAN missed 19 measured shifts of the substrate's own top atoms by 0.07 eV on average, or 20% of their mean size (RPBE by 0.06 eV and PBEsol by 0.06 eV), and by 0.1 at most, and had the right sign in 15 of the 15 of 0.2 eV or more. It missed 34 binding energies by 0.20 eV on average, or 0.05% (RPBE by 0.26 eV and PBEsol by 0.27 eV), and by 0.7 at most. In a change of those from one species or surface to another it missed by 0.29 eV, or 23% of the changes' mean size. That met our own marks. It had no case like this one, with such a species on this sort of substrate, so these values' errors may be larger. The scale of Ti is set in a metallic crystal, and carries over to other materials less well. On such scales r²SCAN's binding energies of gases were off from measurements by -0.1 to +0.1 eV for Sn, -1.2 to -0.3 eV for Ti, -1.1 to -0.3 eV for Cr, +0.3 to +0.4 eV for Fe and +0.2 to +0.9 eV for Co (at most 0.3%), and no other element was tested. A distance between such a line and another element's has that error too, and shifts between like compounds should be surer. On the molecules by which we chose the PAW files, r²SCAN's shifts differed on average from those of all-electron PySCF, whose whole core relaxes, by 0.03 eV for F (3%; 8 molecules; 0.01 eV in the final-state part alone), 0.04 eV for N (1%; 8 molecules; 0.02 eV in the final-state part alone), 0.09 eV for Ti (3%; 3 molecules; 0.10 eV in the final-state part alone) and 0.18 eV for Si (7%; 6 molecules; 0.11 eV in the final-state part alone). In tests on Al, Cu or Ru, a line moved by 0.02 eV on average and 0.07 at most with the holes twice as far apart, at the same coverage (6 holes, in PBEsol); by 0.01 eV on average and 0.02 at most with a finer k-mesh (6 holes, in PBEsol); by 0.04 eV on average and 0.14 at most with a cutoff of 600 eV and exact projectors (6 holes, in r²SCAN). At the top of a tall species the holes' distance moved one by 0.11 eV. No thicker slab of a metal was tested. No shift of a surface species from a free molecule was checked against measurements, and such a one also has the error of the face's vacuum level. The lines are for this coverage, and include the field of the species in the other cells. In three PBEsol tests outside metals, a quarter of the coverage moved a line by 0.14 to 0.37 eV, or 14 to 27% of the species' change to the vacuum level. A line also depends on its structure: bonds 0.02 Å shorter moved one molecule's Hf 4f by 0.22 eV.", "not_calculated": "The lines of 1 further sort of atom in or beside the species.", "substrate": {"about": "Its own lines are of a hole in a supercell of 108 atoms of the bulk crystal, at the slab's calculated lattice. The scales' crystals have lattices of their own, so even a pure metal's line can differ a little from the one that sets its scale.", "binding_energy_eV": {"Ti 2p3/2": {"r²SCAN": 453.35, "RPBE": 453.39, "PBEsol": 453.36}, "Si 2p3/2": {"r²SCAN": 98.97, "RPBE": 99.08, "PBEsol": 99.16}}, "clean_face's_work_function_eV": {"r²SCAN": 3.76, "RPBE": 3.66, "PBEsol": 3.84}, "work_function_with_the_species_in_r²SCAN_eV": 4.48}, "lines": [{"line": "F 1s", "atom": "F1", "which_is": "F, bonded to Ti of the surface", "atoms_like_it_with_itself": 2, "bond_lengths_ang": {"surface Ti": [1.8]}, "height_over_the_clean_face's_outermost_heavy_atom_ang": 1.9, "binding_energy_eV": {"r²SCAN": 683.69, "RPBE": 683.65, "PBEsol": 683.74}, "shifts": [{"from": "free NF3's F bonded to N", "eV": {"r²SCAN": -7.34, "RPBE": -7.29, "PBEsol": -7.18}, "initial-state_part_in_r²SCAN_eV": -3.8, "final-state_part_in_r²SCAN_eV": -3.54}], "in_r²SCAN": {"bader_charge_without_and_with_the_hole_e": [-0.67, 0.0], "species'_gain_of_bader_electrons_with_the_hole": 0.38, "correction_for_the_hole's_images_already_included_eV": -0.01}}, {"line": "N 1s", "atom": "N2", "which_is": "N, bonded to 2 Si and 3 Ti of the surface", "atoms_like_it_with_itself": 1, "bond_lengths_ang": {"surface Si": [1.74, 1.74], "surface Ti": [2.26, 2.34, 2.42]}, "height_over_the_clean_face's_outermost_heavy_atom_ang": 0.1, "binding_energy_eV": {"r²SCAN": 397.48, "RPBE": 397.46, "PBEsol": 397.69}, "shifts": [{"from": "free NF3's N bonded to 3 F", "eV": {"r²SCAN": -12.96, "RPBE": -12.76, "PBEsol": -12.59}, "initial-state_part_in_r²SCAN_eV": -7.84, "final-state_part_in_r²SCAN_eV": -5.12}], "in_r²SCAN": {"bader_charge_without_and_with_the_hole_e": [-2.2, -1.73], "species'_gain_of_bader_electrons_with_the_hole": 0.54, "correction_for_the_hole's_images_already_included_eV": 0.0}}, {"line": "F 1s", "atom": "F3", "which_is": "F, bonded to Si of the surface", "atoms_like_it_with_itself": 1, "bond_lengths_ang": {"surface Si": [1.6]}, "height_over_the_clean_face's_outermost_heavy_atom_ang": 2.3, "binding_energy_eV": {"r²SCAN": 685.45, "RPBE": 685.36, "PBEsol": 685.43}, "shifts": [{"from": "free NF3's F bonded to N", "eV": {"r²SCAN": -5.59, "RPBE": -5.57, "PBEsol": -5.5}, "initial-state_part_in_r²SCAN_eV": -3.11, "final-state_part_in_r²SCAN_eV": -2.48}], "in_r²SCAN": {"bader_charge_without_and_with_the_hole_e": [-0.85, -0.06], "species'_gain_of_bader_electrons_with_the_hole": 0.31, "correction_for_the_hole's_images_already_included_eV": -0.02}}, {"line": "Ti 2p3/2", "atom": "Ti4", "which_is": "surface Ti bonded to 7 Si, and to F and N of the species", "atoms_like_it_with_itself": 1, "bond_lengths_ang": {"Si": "2.63 to 2.91", "species F": [1.8], "species N": [2.42]}, "height_over_the_clean_face's_outermost_heavy_atom_ang": 0.1, "binding_energy_eV": {"r²SCAN": 454.57, "RPBE": 454.54, "PBEsol": 454.51}, "shifts": [{"from": "the substrate's own line", "eV": {"r²SCAN": 1.22, "RPBE": 1.15, "PBEsol": 1.15}, "initial-state_part_in_r²SCAN_eV": 1.49, "final-state_part_in_r²SCAN_eV": -0.27}], "in_r²SCAN": {"bader_charge_without_and_with_the_hole_e": [1.54, 1.13], "correction_for_the_hole's_images_already_included_eV": 0.0}}, {"line": "Si 2p3/2", "atom": "Si5", "which_is": "surface Si bonded to Ti and 2 Si, and to F and N of the species", "atoms_like_it_with_itself": 1, "bond_lengths_ang": {"Ti": [2.55], "Si": [2.59, 2.61], "species F": [1.6], "species N": [1.74]}, "height_over_the_clean_face's_outermost_heavy_atom_ang": 0.7, "binding_energy_eV": {"r²SCAN": 100.95, "RPBE": 100.91, "PBEsol": 100.95}, "shifts": [{"from": "the substrate's own line", "eV": {"r²SCAN": 1.98, "RPBE": 1.83, "PBEsol": 1.79}, "initial-state_part_in_r²SCAN_eV": 1.43, "final-state_part_in_r²SCAN_eV": 0.55}], "in_r²SCAN": {"bader_charge_without_and_with_the_hole_e": [1.48, 1.08], "correction_for_the_hole's_images_already_included_eV": 0.0}}, {"line": "Ti 2p3/2", "atom": "Ti6", "which_is": "surface Ti bonded to 6 Si, and to F and N of the species", "atoms_like_it_with_itself": 1, "bond_lengths_ang": {"Si": [2.66, 2.67, 2.68, 2.7, 2.86, 2.91], "species F": [1.8], "species N": [2.34]}, "height_over_the_clean_face's_outermost_heavy_atom_ang": 0.1, "binding_energy_eV": {"r²SCAN": 454.65, "RPBE": 454.61, "PBEsol": 454.58}, "shifts": [{"from": "the substrate's own line", "eV": {"r²SCAN": 1.3, "RPBE": 1.22, "PBEsol": 1.22}, "initial-state_part_in_r²SCAN_eV": 1.57, "final-state_part_in_r²SCAN_eV": -0.27}], "in_r²SCAN": {"bader_charge_without_and_with_the_hole_e": [1.57, 1.17], "correction_for_the_hole's_images_already_included_eV": 0.0}}, {"line": "Ti 2p3/2", "atom": "Ti7", "which_is": "surface Ti bonded to 9 Si, and to N of the species", "atoms_like_it_with_itself": 1, "bond_lengths_ang": {"Si": "2.60 to 2.77", "species N": [2.26]}, "height_over_the_clean_face's_outermost_heavy_atom_ang": -2.1, "binding_energy_eV": {"r²SCAN": 453.66, "RPBE": 453.68, "PBEsol": 453.65}, "shifts": [{"from": "the substrate's own line", "eV": {"r²SCAN": 0.3, "RPBE": 0.29, "PBEsol": 0.29}, "initial-state_part_in_r²SCAN_eV": 0.47, "final-state_part_in_r²SCAN_eV": -0.17}], "in_r²SCAN": {"bader_charge_without_and_with_the_hole_e": [1.31, 0.9], "correction_for_the_hole's_images_already_included_eV": 0.0}}], "agreement_of_the_functionals": {"shifts_whose_sign_they_agree_on": 7, "shifts_whose_sign_they_disagree_on": 0, "their_mean_span": "0.14 eV, or 3% of the shifts' mean size"}, "clean_face's_top_atoms'_binding_energies_in_r²SCAN_eV": ["Si bonded to 2 Si and 4 Ti, 0.1 Å deep: 99.04", "Ti bonded to 8 Si, 0.1 Å deep: 453.74", "Ti bonded to 10 Si, 2.2 Å deep: 453.35", "Ti bonded to 10 Si, 2.1 Å deep: 453.68", "Si bonded to 2 Si and 5 Ti, 2.2 Å deep: 99.11"], "structure": {"about": "In Å, with z along the outward normal. The atoms with lines are numbered, and the rest of the species and the slab's nearest atoms follow.", "cell_ang": [[12.547, 0.0, 0.0], [-1.763, 12.492, 0.0], [0.0, 0.0, 19.0]], "atoms": ["F1 0.00 0.00 0.00", "N2 2.31 0.94 -1.77", "F3 1.88 2.46 0.41", "Ti4 4.63 1.64 -1.80", "Si5 1.84 2.51 -1.19", "Ti6 0.13 0.08 -1.79", "Ti7 2.36 0.85 -4.03", "F 4.80 1.59 -0.01", "Si 3.02 -0.64 -1.96", "Ti 1.03 4.77 -2.04", "Si 3.72 4.10 -1.98", "Si 3.28 1.89 -6.23", "Si 1.42 -0.18 -6.23", "Si -0.64 2.64 -1.99", "Si 5.06 0.28 -4.03", "Si 0.59 -1.23 -4.06", "Si 4.10 2.93 -4.08", "Si -0.35 1.40 -4.06", "Si 1.48 3.41 -4.08", "Si 0.98 -2.48 -1.97", "Si 3.20 -1.74 -4.11", "Si 7.37 0.89 -2.00", "Si -2.62 0.84 -1.99", "Si 6.29 3.97 -2.00", "Si -1.61 -2.24 -2.01", "Si 5.56 -1.12 -1.87", "Ti 6.82 2.42 -3.99", "Ti 4.14 -0.71 -6.23", "Ti 0.56 2.42 -6.23", "Ti -2.13 -0.70 -4.00"]}, "run_times": ["the ground state of a slab in VASP, in PBEsol and then RPBE and then r²SCAN (100 atoms): 2,394 s on 16 vCPUs (Intel Xeon).", "a core hole of a slab in VASP, in PBEsol and then RPBE and then r²SCAN, 7 runs (100 atoms): 1,960 to 3,033 s each on 16 vCPUs (AMD EPYC, Intel Xeon)."]}